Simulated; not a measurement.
{"formula": "Ca2AuGe", "space_group": "P2_1/m", "property": "electric field gradients and quadrupole couplings", "method": {"name": "r²SCAN", "program": "dft", "known_error": "These runs use's own PAW data, which differ from the ground state's."}, "notes": ["The gradients are for atoms at rest. Vzz is the tensor's principal value of largest size. A coupling is the size of eQVzz/h, for the isotope's tabulated quadrupole moment Q (Stone, IAEA, INDC(NDS)-0833, 2021). A site's number counts its element's sites in the structure's order.", "Spin–orbit coupling is left out, which can move the gradients at and beside Au. In our tests it moved some heavy elements' by next to nothing, and Bi's in Bi₂Se₃ by over half."], "caution": "Some of these results are doubtful; see the notes after them.", "values": {"sites": {"Ca1": {"Vzz_1e21_V_per_m2": -0.57, "asymmetry": 0.77, "isotope": "43Ca", "quadrupole_coupling_size_MHz": 0.56, "highest_NQR_line_MHz": 0.112}, "Ca2": {"Vzz_1e21_V_per_m2": -0.46, "asymmetry": 0.66, "isotope": "43Ca", "quadrupole_coupling_size_MHz": 0.452, "highest_NQR_line_MHz": 0.092}, "Au": {"Vzz_1e21_V_per_m2": 39.2, "asymmetry": 0.83, "Vzz_axis": "at 89° to its shortest bond (to Ge)", "isotope": "197Au", "quadrupole_coupling_size_MHz": 518, "highest_NQR_line_MHz": 287}, "Ge": {"Vzz_1e21_V_per_m2": 4.89, "asymmetry": 0.84, "isotope": "73Ge", "quadrupole_coupling_size_MHz": 23.2, "highest_NQR_line_MHz": 3.63}}}, "structure": {"cell": {"a": 5.775, "b": 4.514, "c": 8.223, "beta": 109.78}, "sites": [["Ca", "2e", 0.2071, 0.25, 0.4235], ["Ca", "2e", 0.717, 0.25, 0.9337], ["Au", "2e", 0.1559, 0.25, 0.7828], ["Ge", "2e", 0.6406, 0.25, 0.2882]], "relaxed_in": "r²SCAN", "starting_structure": "a calculated one from the Alexandria database"}, "ground_state": {"method": "r²SCAN", "program": "dft", "energy_above_hull_meV_per_atom": 50, "magnetic_order": "none"}, "notes_on_the_results": {"notes": ["By Löwdin's projections in the DFT code, Au's d orbitals hold 9.65 electrons, and dxy + dx²−y² − (dxz + dyz)/2 − dz² is −0.05, with z along the axis of Vzz. These counts move charge from anions to cations, so they compare only between sites with like neighbours, and to about 0.03 electron. A positive imbalance makes Vzz more positive, but uneven p orbitals, which aren't counted, often outweigh it.", "The gradient at Au is less sure than the known error says. Those of linear gold(I) were 11 to 38% too small, and those of square-planar gold(III) up to 1.9 mm/s off, most of all where the measured one is near zero.", "At Ca1, Ca2 and Ge, a coarser mesh of k-points may change the gradient by up to a quarter, or by 0.04 × 10²¹ V/m² where it is small.", "Where the asymmetry is near 1, Vzz's sign and axis say little."]}, "run_times": {"this_property": ["r²SCAN single point with electric field gradients (8 atoms, 1,944 k-points): 44 s on 16 vCPUs (Intel Xeon).", "r²SCAN single point with electric field gradients on a coarser k-mesh as a check (8 atoms, 880 k-points): 2.0 min on 4 vCPUs (Intel Xeon).", "r²SCAN single point (8 atoms, 480 k-points): 13 s on 16 vCPUs (AMD EPYC).", "Together these used 23 vCPU-minutes."]}}